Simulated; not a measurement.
{"formula": "Pd8AgAs2", "space_group": "Cm", "property": "Bader charges", "method": {"name": "r²SCAN, with Bader's analysis of the density", "program": "our DFT code", "known_error": "In our tests on over 100 crystals, our DFT code's and VASP's mean charges of an element differed by 0.01 e in the median, and by about 0.3 e at most, in perchlorates, where our DFT code's match a calculation with all the electrons."}, "notes": ["Sites are numbered by element in the order of the structure's list, and are given only where an element's atoms differ by 0.05 e or more.", "A Bader charge is not an oxidation state: in a salt it's usually smaller, and in an alloy it also counts how the atoms share the space.", "Our own script averages the atoms' charges, and gives any maximum of the density on a bond between two like atoms of a non-metal or metalloid to those atoms.", "Electrons between the atoms, as in an electride, count as an atom's unless the density has a maximum there."], "caution": "The crystal's structure or ground state is in some doubt; see the notes after the results.", "structure": {"cell": {"a": 6.735, "b": 12.779, "c": 4.859, "beta": 124.32}, "sites": [["Pd", "2a", 0, 0, 0], ["Pd", "2a", 0.2077, 0, 0.6774], ["Pd", "4b", 0.0968, 0.3828, 0.7537], ["Pd", "4b", 0.3848, 0.1954, 0.0717], ["Pd", "4b", 0.406, 0.3225, 0.5664], ["Ag", "2a", 0.6436, 0, 0.2868], ["As", "4b", 0.1675, 0.1578, 0.3472]], "relaxed_in": "r²SCAN", "starting_structure": "a calculated one from the Alexandria database"}, "values": {"mean_charges_e": {"Pd": -0.08, "Ag": 0.13, "As": 0.25}, "charges_of_unlike_sites_e": {"Pd1": -0.1, "Pd2": -0.11, "Pd3": -0.08, "Pd4": -0.05, "Pd5": -0.07}, "mean_basin_volumes_Å3": {"Pd": 16.0, "Ag": 16.4, "As": 14.1}}, "ground_state": {"method": "r²SCAN", "program": "our DFT code", "energy_above_hull_meV_per_atom": 38, "magnetic_order": "none"}, "notes_on_the_results": {"notes": ["The remaining notes are on the crystal's structure and ground state.", "The crystal's relaxation began in space group P1 with 11 atoms in the primitive cell, and ended within 0.03 Å of the higher symmetry of space group Cm.", "Started from a learned potential's guess instead, DFT relaxes the crystal into another form, with space group P-1 and 15.67 Å³ per atom, which is 9 meV per atom lower, and which the energy above the hull doesn't count."]}, "run_times": {"this_property": ["Our DFT code, r²SCAN single point with Bader charges (11 atoms, 560 k-points): 48 s on 16 vCPUs (AMD EPYC)."]}}